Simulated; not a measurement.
{"formula": "MgV2(PO4)2", "space_group": "C2/c", "property": "Bader charges", "method": {"name": "r²SCAN+U (U = 1 eV on V), with Bader's analysis of the density", "program": "our DFT code", "known_error": "In our tests on over 100 crystals, our DFT code's and VASP's mean charges of an element differed by 0.01 e in the median, and by about 0.3 e at most, in perchlorates, where our DFT code's match a calculation with all the electrons."}, "notes": ["Sites are numbered by element in the order of the structure's list, and are given only where an element's atoms differ by 0.05 e or more.", "A Bader charge is not an oxidation state: in a salt it's usually smaller, and in an alloy it also counts how the atoms share the space.", "Our own script averages the atoms' charges, and gives any maximum of the density on a bond between two like atoms of a non-metal or metalloid to those atoms.", "The remaining notes are on the crystal's structure and ground state.", "In our tests on oxides, the gap in r²SCAN with a U missed measured ones by 0.5 eV on average, and was about as often too wide as too narrow.", "r²SCAN+U can choose the wrong magnetic order, or give one to a crystal that really has none."], "structure": {"cell": {"a": 16.034, "b": 4.732, "c": 17.266, "beta": 116.2}, "sites": [["Mg", "8f", 0.1661, 0.1527, 0.1663], ["V", "4c", 0.25, 0.25, 0], ["V", "4e", 0, 0.1703, 0.25], ["V", "8f", 0.0898, 0.2184, 0.4603], ["P", "8f", 0.0219, 0.2942, 0.6202], ["P", "8f", 0.225, 0.2074, 0.368], ["O", "8f", 0.0431, 0.3838, 0.1361], ["O", "8f", 0.0581, 0.1383, 0.7058], ["O", "8f", 0.0737, 0.1589, 0.573], ["O", "8f", 0.0846, 0.2733, 0.9391], ["O", "8f", 0.1246, 0.2137, 0.3564], ["O", "8f", 0.2205, 0.108, 0.5517], ["O", "8f", 0.2325, 0.3292, 0.2891], ["O", "8f", 0.2343, 0.4071, 0.1118]], "relaxed_in": "r²SCAN+U (U = 1 eV on V)", "starting_structure": "a calculated one from the Materials Project"}, "values": {"mean_charges_e": {"Mg": 1.79, "V": 1.57, "P": 3.87, "O": -1.59}, "charges_of_unlike_sites_e": {"O1": -1.6, "O2": -1.57, "O3": -1.6, "O4": -1.57, "O5": -1.57, "O6": -1.56, "O7": -1.63, "O8": -1.59}, "mean_basin_volumes_Å3": {"Mg": 5.2, "V": 10.9, "P": 2.7, "O": 14.3}}, "ground_state": {"method": "r²SCAN+U", "program": "our DFT code", "energy_above_hull_meV_per_atom": 67, "magnetic_order": "antiferromagnetic"}, "run_times": {"this_property": ["Our DFT code, r²SCAN+U single point with Bader charges (104 atoms, 50 k-points, spin-polarised): 5.6 min on 32 vCPUs (AMD EPYC)."]}}